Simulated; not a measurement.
{"formula": "C4H3KN2O4", "space_group": "C2/c", "property": "lattice thermal conductivity", "of": {"temperature_K": 300}, "method": {"name": "the phonons' Boltzmann equation with three-phonon, four-phonon and isotope scattering, and wave-like tunnelling between branches, on forces from r²SCAN+rVV10", "program": "The DFT code, phono3py 4.13 and FourPhonon 1.3, with our own scripts for the force constants", "known_error": "In our tests near 300 K, some in PBEsol, crystals that were too anharmonic for this method or had imaginary modes came out at 0.3 to 4 times the measured value."}, "notes": ["An element's sites are numbered in the order in which the structure lists them.", "Wavevectors q are in the reciprocal axes of the conventional cell.", "The remaining notes are on the crystal's structure and ground state.", "The gap in r²SCAN+rVV10 is typically 20 to 30% too narrow, by our tests."], "caution": "Some of these results are doubtful; see the notes after them.", "values": {"conductivity_W_per_m_K": null}, "structure": {"cell": {"a": 8.478, "b": 13.362, "c": 11.127, "beta": 99.66}, "sites": [["K", "8f", 0.1379, 0.0931, 0.4389], ["C", "8f", 0.1326, 0.2793, 0.8717], ["C", "8f", 0.1696, 0.1746, 0.8638], ["C", "8f", 0.1894, 0.3497, 0.1964], ["C", "8f", 0.2175, 0.3646, 0.8423], ["O", "8f", 0.091, 0.1083, 0.904], ["O", "8f", 0.1099, 0.2685, 0.5482], ["O", "8f", 0.13, 0.4467, 0.872], ["O", "8f", 0.1594, 0.1214, 0.1987], ["N", "8f", 0.0009, 0.3172, 0.9155], ["N", "8f", -0.0059, 0.4144, 0.9157], ["H", "8f", 0.0846, 0.3058, 0.1571], ["H", "8f", 0.1631, 0.4293, 0.1885], ["H", "8f", 0.2169, 0.328, 0.2925]], "relaxed_in": "r²SCAN+rVV10", "starting_structure": "a measured one from the Crystallography Open Database"}, "ground_state": {"method": "r²SCAN+rVV10", "program": "dft", "energy_above_hull_meV_per_atom": 446, "magnetic_order": "none"}, "notes_on_the_results": {"notes": ["The conductivity isn't settled, since the calculation gives its phonons a mean width of 51.2% of their frequencies, counting none as over 100%, which is too wide for the method, whose limit is 8%. That width may be the method's error, since the crystal has stiff bonds, with phonons up to 3156 cm⁻¹, and where such bonds swing, as in a molecular ion, this method can overstate four-phonon scattering. Without four-phonon scattering, whose calculated rates are unsure once they are so high, the mean width would be 5.1%. The fitted force constants give no imaginary phonon.", "The solution itself came to 1.98 W/(m K), as a mean over directions. That and the figures below may be far off, and count as no values. In our tests, crystals that were too anharmonic mostly came out at 0.4 to 0.9 times their measured conductivities, but CuI at 4 times. The force constants were fitted to the forces in 70 randomly displaced supercells, with Born charges found by perturbation theory with r²SCAN.", "By direction, the solution came to 1.83 W/(m K) along a, 2.42 along b and 1.62 along c, and its principal values are 1.51, 2.01 and 2.42. The lowest lies 27° from c.", "The heat capacity is 1.85 MJ/(m³ K). In displacements as large as classical thermal motion's, the cubic forces are 12% of the harmonic ones. The strongest bonds set that figure, which says little of a loosely held atom. Over all the modes, most of which carry little heat, the phonons' widths are on average 51.2% of their frequencies, and would be 5.1% without four-phonon scattering. Four-phonon collisions make 74% of the scattering of those that carry the heat.", "Half of the heat is carried by phonons below 30 cm⁻¹, and nine tenths below 70, in a spectrum that reaches 3156 and whose widest gap runs from 1772 to 3026. Half is carried by free paths of over 2.5 nm, in modes that hold 0.27% of the heat capacity. Half is carried by phonons that are faster than 2.5 km/s, and half by those that live longer than 1.0 ps. These medians follow whichever modes still carry the heat, so more scattering can raise them.", "By frequency, in steps of 20 cm⁻¹ from zero, the shares of the heat are 32, 44, 12, 3, 3 and 1%, with 5% above 120. By branch, counted from the lowest at each wavevector, the first 6 carry 21, 36, 4, 19, 3 and 3%, and the other 162 together 13%.", "These are the 8 modes with the largest shares of the heat on this mesh of 90 wavevectors, each with its number of equivalent wavevectors, its frequency, speed and lifetime, and their joint share: branch 2 at q = (0, 0, 1/3), ×2, 20 cm⁻¹, 4.5 km/s, 2.1 ps, 16.9%; branch 4 at q = (1/5, 0, 0), ×2, 36 cm⁻¹, 4.5 km/s, 1.5 ps, 8.6%; branch 4 at q = (0, 1/3, 0), ×2, 39 cm⁻¹, 3.8 km/s, 1.6 ps, 6.7%; branch 1 at q = (0, 1/3, 1/3), ×4, 25 cm⁻¹, 2.8 km/s, 1.00 ps, 4.8%; branch 2 at q = (1/5, 0, 1/3), ×2, 21 cm⁻¹, 3.9 km/s, 0.93 ps, 3.8%; branch 2 at q = (0, 1/3, 0), ×2, 18 cm⁻¹, 1.9 km/s, 3.5 ps, 3.7%; branch 2 at q = (1/5, 0, 0), ×2, 16 cm⁻¹, 3.0 km/s, 1.5 ps, 3.6%; branch 2 at q = (0, 1/3, 1/3), ×4, 30 cm⁻¹, 2.1 km/s, 1.1 ps, 2.9%. The modes nearest Γ also stand for the longer waves that the mesh misses, so their shares, and those of the lowest frequencies, depend on the mesh. The four-phonon rates are sampled at random, so the lifetime and share of a mode that is scattered mostly that way can be far off.", "It would be 19% higher without four-phonon scattering, the same with one isotope of each element, and the same by relaxation times. Tunnelling between modes gives 96% of it, or 1.9 W/(m K), which is left out of the shares of the heat above. In grains of 100 nm, whose walls scatter every phonon, it is 1.98 W/(m K), or 100% as much. That includes 1.9 W/(m K) of tunnelling, which was calculated again with the walls' scattering added to the modes' widths. Of the heat in those grains, tunnelling aside, half is carried below 31 cm⁻¹ and nine tenths below 72, and the lowest three branches carry 61%. With tunnelling, the conductivity within such a grain is 1.82 W/(m K) along a, 2.42 along b and 1.61 along c. Tunnelling isn't calculated again for the mean values without four-phonon scattering and with one isotope of each element, but is held at 1.9 W/(m K).", "By the fitted force constants, the lowest optical mode at Γ is 32 cm⁻¹, moving the atoms mostly along b, with 38% of its kinetic energy on O (14% on O4 and 10% on O3), 31% on C, 17% on K and 12% on N; and the lowest mode of the waves that double the cell, at q = (0, 0, 1/2), is 20 cm⁻¹, moving the atoms mostly along b, with 36% of its kinetic energy on O (10% on O4), 28% on C, 20% on K and 14% on N. Under 40 cm⁻¹ the fit can be off by tens of cm⁻¹, and can hide a weak instability. A mode can be low because its atoms are heavy, so these shares needn't show which atom is held most loosely.", "At 300 K its phonons are strongly damped. Heat then also shifts their frequencies, which is left out, and can change the value by a third or more. The widths and the four-phonon share may be too high, and the conductivity too low, since the crystal has stiff bonds, with phonons up to 3156 cm⁻¹, and where such bonds swing, as in a molecular ion, this method can overstate four-phonon scattering. Hydrogen's zero-point motion is large, and its effect on the force constants is left out. In our test, r²SCAN gave LiH 1.5 times its measured conductivity, and NaH 3 times a pressed pellet's.", "In its harmonic spectrum, by frozen waves, a mode at Γ or on the zone's boundary is too soft, beside the calculation's noise, to be sure of its frequency or that it's real."]}, "run_times": {"this_property": ["Drawing of randomly displaced supercells: 11 s on 4 vCPUs (AMD EPYC).", "r²SCAN+rVV10 single point, 74 runs: from 6 s (168 atoms, 1 k-point) to 77 s (280 atoms, 4 k-points) on 16 vCPUs, summing to 34 min.", "r²SCAN DFPT permittivity and Born charges with their ground state (56 atoms, 18 k-points, further k-points of its own for the field's response): 34 s on 16 vCPUs (Intel Xeon).", "phono3py and FourPhonon, phonon Boltzmann transport with three-phonon scattering and randomly sampled four-phonon processes, after a fit of force constants to given forces (56 atoms, 90 three-phonon q-points): 23 min on 32 vCPUs (AMD EPYC).", "Together these used 22 vCPU-hours."]}}